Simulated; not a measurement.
{"property": "formation energy and charge levels of a defect in a 2D semiconductor or insulator", "host": "monolayer SnSe₂ (1T)", "formula": "SnSe2", "defect": "Al on a site of Se", "symbol": "Al_Se", "series": ["Atoms on a site of Se, in monolayer SnSe₂, with what is put in changing", "Monolayers with Al on the site of an anion, with the host changing"], "method": "Plane-wave PAW DFT in our DFT code, on a free-standing monolayer that repeats only in its plane, with no symmetry and no vibrations. r²SCAN+rVV10 made 76 rough relaxations in a cell of 36 sites at one k-point, from different sites, remade bonds, random moves and net spins, and from the lowest neutral shapes among 120 relaxations in a learned potential. The search had no starts from the learned potential PET-MAD. In 3,051 other cases its starts gave a neutral form over 0.1 eV (4% of a typical gap) below the other first starts' in 1.0%, and such a form of another defect in 2.4%. That test covered only neutral states. r²SCAN+rVV10 relaxed the lowest few at each charge in the main cell of 108 sites at Γ, and HSE06, which has no dispersion here, relaxed the lowest few of those, and each charge's shape at the next. r²SCAN+rVV10 also tried HSE06's lowest. rev-vdW-DF2 relaxed only r²SCAN+rVV10's lowest, or failing that HSE06's. Each of these three functionals has its own lattice, which is held. Forces were brought under 0.025 eV/Å. The charges from −2 to +2 were tried. The screened hybrid is a single point on HSE06's structure. It is r²SCAN with a share of exact exchange that follows the sheet's calculated screening, from 10% at short range to 100% at long range. Spin–orbit coupling is only in the values that name it, which are single points with any moment along the normal. Each listed charge's lowest state in the main cell was tested by our DFT code's search for lower electronic states. A charged cell is corrected to a lone defect by our own form of the dielectric-slab correction (after Komsa and others, Phys. Rev. X 4, 031044), with r²SCAN+rVV10's static polarisabilities and the far atoms' potentials.", "lab_check_and_known_error": "This kind missed its lab check for levels, sites and ionisation energies, and passed it for the type of doping. The levels were measured by tunnelling in Mo and W dichalcogenides on substrates, while these sheets are free, and are themselves uncertain by 0.1 to 0.35 eV. With spin–orbit shifts added, HSE06's one-electron levels missed 21 measured depths by 0.30 eV on average (14% of the gap, against a mark of 10%), mostly by being shallower, and ordered 87% of clearly different pairs rightly. Its charge transition levels missed 12 by 0.29 eV (15%), the screened hybrid's by 0.27 (14%), and both ordered only 55% rightly. HSE06 had the measured type of doping in 24 of 26 cases, and the site, shape or spin in 10 of 14, some of them measured on thicker crystals, and two hosts' ionisation energies missed by 3% on average. Before doubtful measurements were set aside those were 25 of 29, 10 of 15 and, for three hosts, 6%. No formation energy was checked against a measurement. In r²SCAN+rVV10, and mostly in Mo and W dichalcogenides, a cell about twice as large moved formation energies and levels by 0.02 eV on average (under 1% of the mean energy or gap), though a shallow carrier's can move by 0.2. In that functional VASP repeated 49 formation energies to 0.02 eV on average (0.7% of their mean size), and 99 levels to under 0.01 eV (0.3% of the gap). In 59 cases from across this kind, a search with three times the starts found an HSE06 state that was over 0.1 eV lower (4% of a typical gap) at 10 of 195 charges, by up to 0.85 eV, though at none in a Mo or W dichalcogenide.", "definitions": "A defect counts as named while its guests stay near their sites and no other atom leaves its own by most of a bond. Other defects of the same atoms, such as swaps, weren't searched in full. Charge transition levels are thermodynamic, between the lowest shapes and spins found at each charge, and include the weakly screened energy of charging a sheet in vacuum. Of the band gaps, only the screened hybrid's and G₀W₀'s have that energy too, so a level just beyond another method's edge (a negative depth) can be inside a free sheet's gap. The screened hybrid's depths can be a few tenths of an eV too large, as its gap is mostly wider than G₀W₀'s and lacks spin–orbit coupling. A substrate or a dielectric would narrow the gap, and make donors and acceptors shallower. A carrier spreads over the cell if its mean weight on the outer half of the atoms is over 60% of that on all. A charge that is only such a carrier isn't counted, and a method that doesn't hold a charge has no value for its levels. A defect that is positive at mid-gap acts as a donor, and one that is negative as an acceptor, while a neutral one may still be a deep trap. There two charges are given where a level lies within 0.1 eV, and a neutral defect's spread carrier counts as given up. The screening length is 2π times the in-plane polarisability. One-electron levels are Kohn–Sham eigenvalues above that method's valence band, aligned by the far atoms with no charge correction. They're among the ten bands on either side of the last filled one, less those that spread over the cell. Without spin or spin–orbit coupling each holds two electrons. HSE06's solid reservoirs have r²SCAN+rVV10's cells, which are scaled to its own minimum unless they hold layers, chains or molecules. In a limit that is rich in one of the host's elements, the monolayer sets the other's, and no further compound is considered. A method in which the monolayer is unstable against its elements has no such limits. Heights count from the bent sheet, and nearest atoms are in Å from the defect's middle, with z along the normal. Moments are Hirshfeld's. A small v is a vacancy.", "notes": ["In HSE06 and r²SCAN+rVV10 neutral Al_Se is metastable, since the same atoms are lower as another defect, which is described at the end. No barrier between them was calculated, and no other neutral value is of that form.", "Al_Se(-1) bends or strains the whole cell, so its energy depends on the cell's size.", "At the charge +2 the atoms ended in HSE06 as another defect than when neutral, or didn't settle, so the levels and the stable charges leave it out.", "At the charge +1 the atoms ended in HSE06 as another defect than when neutral, or didn't settle, so the levels and the stable charges leave it out.", "At the charge -1 the atoms ended as another defect than HSE06's, or didn't settle, in rev-vdW-DF2, so those values are left out.", "In r²SCAN+rVV10 the level to the charge -2 lies well inside the conduction band, and isn't listed.", "In HSE06 the charge -1 is stable over less than 0.15 eV, which is within the method's error."], "host_values": {"lattice_constants_Å": {"HSE06": [3.823], "r²SCAN+rVV10": [3.815], "rev-vdW-DF2": [3.848]}, "bonds_in_HSE06_Å": {"Sn–Se": [2.7]}, "band_gap_eV": {"HSE06": 1.52, "screened hybrid": 2.36, "r²SCAN+rVV10": 1.1, "rev-vdW-DF2": 0.71, "r²SCAN+rVV10 with spin–orbit coupling": 1.08, "G₀W₀ from r²SCAN, on HSE06's structure": 2.19}, "valence_band_from_the_vacuum_eV": {"HSE06": -6.58, "screened hybrid": -7.05, "r²SCAN+rVV10": -6.34, "rev-vdW-DF2": -6.17, "r²SCAN+rVV10 with spin–orbit coupling": -6.29}, "static_screening_length_in_r²SCAN+rVV10_Å": 57.8, "carriers_trapped_by_the_perfect_sheet": {"about": "In the same cells and methods, the sheet with no defect was searched for a pair of holes or of electrons that traps itself, from joined atoms and broken bonds, and in HSE06 for a single carrier, from a few distortions. A positive depth means that they are lower trapped than in the band, and a negative one that the state is metastable. No barrier to trapping was calculated, and none of this was checked against a measurement.", "states": [{"carriers": "two holes", "structure_in_HSE06": "Of the host's atoms, these have drawn together: Se–Se from 3.82 to 2.39 Å. Of the host's atoms, these have drawn apart: Se–Sn from 2.70 to 3.85 Å (×2). The sheet bends by 0.2 Å across the cell.", "transition": "(+2/0)", "above_the_valence_band_eV": {"HSE06": -0.08, "screened hybrid": 0.24, "r²SCAN+rVV10": -0.44}}]}, "formation_energy_eV_per_formula_unit": {"HSE06": -1.22, "r²SCAN+rVV10": -1.11, "rev-vdW-DF2": -0.81}}, "formation_energy_when_neutral_eV": {"caution": "Some of these results are doubtful; see the notes after them.", "from fcc Al and solid Se (P3_121)": {"HSE06": 1.58, "r²SCAN+rVV10": 1.91, "rev-vdW-DF2": 0.96}, "on the two limits": "They are lower bounds, since a guest's own compounds with the host's elements may form first, which can raise them by several eV.", "Sn-rich, with Al from fcc Al": {"HSE06": 0.98, "r²SCAN+rVV10": 1.35, "rev-vdW-DF2": 0.55}, "Se-rich, with Al from fcc Al": {"HSE06": 1.58, "r²SCAN+rVV10": 1.91, "rev-vdW-DF2": 0.96}, "notes_on_the_results": {"caution": ["The defect overlaps its images, so this value depends on the cell's size. In r²SCAN+rVV10 it moves by +0.18 eV from Γ to the zone's boundary. At the charge 0 the same atoms were 1.2 eV lower as another defect, in HSE06, which isn't counted. The defect bends or strains the whole cell, so its energies depend on the cell's size, and a substrate would change them."]}}, "charge_with_the_Fermi_level_at_mid_gap": {}, "charges_stable_within_the_gap": {"HSE06": [0, -1], "screened hybrid": [0, -1]}, "charge_transition_levels": [{"transition": "(0/-1)", "caution": "Some of these results are doubtful; see the notes after them.", "from_the_vacuum_eV": {"HSE06": -5.08, "screened hybrid": -5.09, "r²SCAN+rVV10": -5.07, "r²SCAN+rVV10 with spin–orbit coupling": -5.06}, "above_the_valence_band_eV": {"HSE06": 1.5, "screened hybrid": 1.95, "r²SCAN+rVV10": 1.27, "r²SCAN+rVV10 with spin–orbit coupling": 1.24}, "below_the_conduction_band_eV": {"HSE06": 0.02, "screened hybrid": 0.41, "r²SCAN+rVV10": -0.17, "r²SCAN+rVV10 with spin–orbit coupling": -0.16}, "notes_on_the_results": {"caution": ["At the charge 0 the same atoms were 1.2 eV lower as another defect, in HSE06, which isn't counted. At the charge -1 the same atoms were 0.8 eV lower as another defect, in r²SCAN+rVV10's rough search, which isn't counted."]}}], "agreement_of_the_methods": "HSE06, r²SCAN+rVV10 and rev-vdW-DF2 agree on the sign of the formation energy from the elements, and span 0.95 eV, or 50% of the largest. From the vacuum, the 3 functionals' (0/-1) levels span 0.02 eV, or 1% of HSE06's gap.", "states": [{"charge": 0, "method": "HSE06", "net_spin_μB": 1, "structure": "One Se lies 0.93 Å outwards and 0.70 Å sideways from a site of Se, with 2 Sn at 2.50 and 2.70 Å. From it, that site's other neighbours are 1 Sn at 3.40 Å. One Sn lies 0.32 Å beyond the sheet's outer plane of atoms, in a hollow, with 4 Se at 2.50 (×3) and 2.66 Å and 1 Al at 3.06 Å. One Al lies 0.32 Å along the normal and 1.21 Å sideways from a site of Sn, with 3 Se at 2.41, 2.43 and 2.62 Å and 3 Sn at 2.78 and 3.06 (×2) Å. From it, that site's other neighbours are 1 Se at 4.86 Å. A site of Se is empty, and around it Sn–Sn is 3.67 Å, against 3.82 Å in the perfect sheet. Around a taken site of Sn, Se–Se has closed from 3.82 to 3.34 Å. Of the host's atoms, these have drawn apart: Se–Sn from 2.70 to 3.16 Å, Se–Sn from 2.70 to 3.25 Å, Se–Sn from 2.70 to 3.46 Å and Se–Sn from 2.70 to 3.87 Å. The sheet bends by 0.6 Å across the cell.", "largest_moments_μB": ["Sn 0.19", "Se 0.17", "Se 0.17", "Se 0.06", "Se 0.05"], "Bader_charges_e": ["Se -0.66", "Sn +1.27", "Al +1.85"], "one_electron_levels_in_the_gap_eV": {"HSE06": ["0.08: up, filled, 84% on Se, 11% on Sn, 5% on Al", "0.45: up, filled, 73% on Se, 23% on Sn", "1.01: up, filled, 69% on Se, 30% on Sn", "0.05: down, filled, 91% on Se, 9% on Sn", "0.09: down, filled, 84% on Se, 11% on Sn, 5% on Al", "0.46: down, filled, 73% on Se, 23% on Sn"], "r²SCAN+rVV10 with spin–orbit coupling": ["0.40 (×2): filled", "0.91: filled"]}, "nearest_atoms": ["Se -1.28 1.61 -2.80", "Sn 0.97 0.71 -2.20", "Al 0.25 -1.04 0.20", "Se 0.81 1.51 0.33", "Se 2.33 -1.26 1.43", "Se 0.73 -1.77 -2.05", "Sn -1.06 3.28 -0.68", "Sn -2.67 -0.22 -0.30", "Se 3.32 1.43 -2.64", "Sn -1.09 -3.48 0.35", "Se -2.71 2.26 1.14", "Se -3.02 4.56 -1.93", "Se -4.67 0.93 -1.74", "Sn 3.05 3.38 -0.75", "Se -4.60 -1.14 1.44", "Sn 2.96 -3.59 0.54", "Se 1.00 4.47 -2.02", "Sn 4.81 -0.11 -0.31", "Se -2.97 -4.56 1.79", "Se -2.90 -2.64 -1.63", "Se 1.01 -4.69 1.95"]}, {"charge": -1, "method": "HSE06", "net_spin_μB": 0, "structure": "One Se lies 0.90 Å outwards and 0.68 Å sideways from a site of Se, with 2 Sn at 2.50 and 2.72 Å. From it, that site's other neighbours are 1 Sn at 3.30 Å. One Sn lies 0.36 Å beyond the sheet's outer plane of atoms, in a hollow, with 4 Se at 2.50 (×3) and 2.65 Å and 1 Al at 3.09 Å. One Se lies 0.90 Å inwards and 0.61 Å sideways from a site of Se, with 1 Al at 2.63 Å and 2 Sn at 2.65 and 2.77 Å. From it, that site's other neighbours are 1 Sn at 3.13 Å. One Se lies 0.94 Å outwards and 0.70 Å sideways from a site of Se, with 2 Sn at 2.49 and 2.71 Å. From it, that site's other neighbours are 1 Sn at 3.32 Å. One Al lies 0.32 Å along the normal and 1.19 Å sideways from a site of Sn, with 3 Se at 2.41 (×2) and 2.63 Å and 3 Sn at 2.79, 3.07 and 3.09 Å. A site of Se is empty, and around it Sn–Sn is 3.66 Å, against 3.82 Å in the perfect sheet. Of the host's atoms, these have drawn apart: Se–Sn from 2.70 to 3.33 Å, Se–Sn from 2.70 to 3.45 Å and Se–Sn from 2.70 to 3.78 Å. The sheet bends by 0.5 Å across the cell.", "Bader_charges_e": ["Se -0.69", "Sn +1.28", "Se -0.95", "Se -0.68", "Al +1.85"], "one_electron_levels_in_the_gap_eV": {"HSE06": ["0.08: filled, 83% on Se, 11% on Sn, 6% on Al", "0.46: filled, 73% on Se, 23% on Sn", "0.88: filled, 71% on Se, 28% on Sn"], "r²SCAN+rVV10 with spin–orbit coupling": ["0.05 (×2): filled", "0.39 (×2): filled", "0.84 (×2): filled"]}, "charge_correction_eV": 0.52, "nearest_atoms": ["Se -1.89 1.13 -2.74", "Sn 0.41 0.29 -2.19", "Se 0.27 1.07 0.33", "Se 2.65 1.17 -2.81", "Al -0.31 -1.49 0.23", "Se 1.65 -1.80 1.59", "Sn 4.06 -0.55 -0.34", "Se 0.23 -2.20 -2.01", "Sn -1.63 2.83 -0.64", "Sn -3.22 -0.67 -0.32", "Sn 2.48 2.98 -0.80", "Sn -1.66 -3.93 0.28", "Se 4.01 1.96 1.09", "Se -3.29 1.79 1.16", "Se -3.59 4.10 -1.90", "Se -5.26 0.49 -1.73", "Se 4.45 4.17 -2.01", "Se -5.19 -1.60 1.42", "Se -1.45 4.85 1.19", "Sn 2.38 -4.03 0.50", "Se 6.21 0.59 -1.80", "Se 2.27 4.90 1.14", "Se 0.39 4.06 -2.02", "Se -3.56 -5.00 1.73", "Se 0.41 -5.15 1.90", "Se -3.50 -3.05 -1.69", "Se 4.03 -3.17 -1.47"]}], "lowest_neutral_shapes_of_the_search": [{"method": "r²SCAN+rVV10, roughly, in the small cell", "above_the_lowest_eV": 0.0, "net_spin_μB": 1, "structure": "One Sn lies 1.80 Å along the normal and 0.77 Å sideways from a site of Sn, with 4 Se at 2.50 (×2), 2.52 and 2.69 Å and 1 Al at 3.06 Å. From it, that site's other neighbours are 1 Se at 4.31 Å. One Al lies 0.49 Å along the normal and 1.21 Å sideways from a site of Sn, with 3 Se at 2.44 (×2) and 2.64 Å and 3 Sn at 2.76, 3.03 and 3.06 Å. A site of Se is empty, and around it Sn–Sn is 3.68 Å, against 3.82 Å in the perfect sheet. Around a taken site of Sn, Se–Se has closed from 3.82 to 3.36 Å. Those two sites are 2.70 Å apart. Of the host's atoms, these have drawn apart: Se–Sn from 2.71 to 3.20 Å, Se–Sn from 2.71 to 3.35 Å and Se–Sn from 2.71 to 3.53 Å. The sheet bends by 0.3 Å across the cell."}, {"method": "r²SCAN+rVV10, roughly, in the small cell", "above_the_lowest_eV": 0.83, "net_spin_μB": 1, "structure": "One Al lies 0.37 Å inwards from a site of Se, with 3 Sn at 2.62, 2.71 and 2.74 Å."}], "the_same_neutral_atoms_as_another_defect": {"lower_by_eV": {"HSE06": 1.17, "r²SCAN+rVV10": 1.26}, "method": "HSE06", "net_spin_μB": 1, "structure": "One Sn lies 1.63 Å beyond the sheet's outer plane of atoms, with 3 Se at 2.58 and 2.82 (×2) Å. One Al lies 0.15 Å along the normal and 0.62 Å sideways from a site of Sn, with 4 Se at 2.38, 2.40 and 2.42 (×2) Å. From it, that site's other neighbours are 1 Se at 3.92 Å. A site of Se is empty, and around it Sn–Sn is 3.90 Å, against 3.82 Å in the perfect sheet. Those two sites are 2.70 Å apart. The sheet bends by 0.2 Å across the cell."}, "run_times": ["r²SCAN+rVV10 single point in our DFT code (36 atoms): 18 s on 4 vCPUs (AMD EPYC).", "r²SCAN+rVV10 rough relaxations of the search, up to eight in turn, in our DFT code, 17 runs (36 atoms): 91 to 1,662 s each on 4 vCPUs (AMD EPYC 9755).", "relaxations with a learned potential, and not DFT (36 atoms): 8 s on one shared H100.", "r²SCAN+rVV10 single point in our DFT code, 6 runs (108 atoms): 45 to 201 s each on 16 vCPUs (AMD EPYC, AMD EPYC 9755).", "r²SCAN+rVV10 relaxation in our DFT code, 15 runs (108 atoms): 194 to 881 s each on 16 vCPUs (AMD EPYC 9755, Intel Xeon 6975P-C, Intel Xeon Platinum 8488C).", "HSE06 single point in our DFT code (108 atoms): 14 s on one H200.", "HSE06 relaxation in our DFT code, 19 runs (108 atoms): 17 to 40 s each on one H100.", "r²SCAN+rVV10 search for a lower electronic state in our DFT code, 6 runs (108 atoms): 387 to 452 s each on 16 vCPUs (AMD EPYC 9755).", "HSE06 search for a lower electronic state in our DFT code, 6 runs (108 atoms): 34 to 49 s each on one H100.", "screened hybrid single point in our DFT code (108 atoms): 36 s on one H200.", "screened hybrid single point with a search for a lower electronic state in our DFT code, 4 runs (108 atoms): 52 to 126 s each on one H100.", "rev-vdW-DF2 single point in our DFT code (108 atoms): 47 s on 16 vCPUs (AMD EPYC).", "rev-vdW-DF2 relaxation with a search for a lower electronic state in our DFT code, 4 runs (108 atoms): 318 to 726 s each on 16 vCPUs (AMD EPYC 9755, Intel Xeon 6975P-C).", "r²SCAN+rVV10 spin–orbit single point in our DFT code (108 atoms): 14 s on one H200.", "r²SCAN+rVV10 spin–orbit single point with a search for a lower electronic state in our DFT code, 4 runs (108 atoms): 15 to 44 s each on one H100."]}